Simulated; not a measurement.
{"formula": "InAlSb2", "space_group": "R3m", "property": "band gap", "method": {"name": "HSE06, without phonons or spin–orbit coupling, but for the values that name the coupling", "program": "dft", "known_error": "In our tests on 150 semiconductors to which it gave 1 to 4 eV, HSE06 missed the measured gap by 0.3 eV on average, and was up to about 1 eV too narrow in ionic ones."}, "notes": ["The change that spin–orbit coupling makes to the gap is from HSE06 made self-consistent with it.", "In our tests on 16 gaps under 4 eV, HSE06 with the coupling was 0.2 eV narrower than measured on average, and it can be 1 eV narrower in an ionic crystal."], "values": {"band_gap_eV": 1.17, "gap_type": "direct", "valence_top_at": "Γ", "conduction_bottom_at": "Γ", "least_direct_gap_eV": 1.17, "band_gap_with_spin_orbit_eV": 0.92, "least_direct_gap_with_spin_orbit_eV": 0.92}, "structure": {"cell": {"a": 4.48, "c": 21.959}, "sites": [["In", "3a", 0, 0, 0], ["Al", "3a", 0, 0, 0.4989], ["Sb", "3a", 0, 0, 0.1285], ["Sb", "3a", 0, 0, 0.6199]], "relaxed_in": "r²SCAN+rVV10", "starting_structure": "a calculated one from the Alexandria database"}, "ground_state": {"method": "r²SCAN+rVV10", "program": "dft", "energy_above_hull_meV_per_atom": 15, "band_gap_eV": 0.93, "band_gap_with_spin_orbit_eV": 0.71, "magnetic_order": "none"}, "notes_on_the_results": {"notes": ["The remaining notes are on the crystal's structure and ground state.", "The crystal lies 15 meV per atom above another structure of this formula, one from Alexandria in space group I-42d."]}, "run_times": {"this_property": ["HSE06 single point with band energies (4 atoms, 108 k-points, bands at 1 k-point): 12 s on 16 vCPUs (AMD EPYC).", "HSE06 single point (4 atoms, 32 k-points): 4 s on 16 vCPUs (AMD EPYC).", "HSE06+SOC single point (4 atoms, 32 k-points): 19 s on 16 vCPUs (AMD EPYC).", "Together these used 9.3 vCPU-minutes."]}}